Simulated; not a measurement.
{"formula": "EuGeSbO6", "space_group": "P312", "property": "effective masses", "method": {"name": "r²SCAN without spin–orbit coupling or phonons, as the bare bands' conductivity masses, averaged over each edge's carriers at 300 K", "program": "The DFT code and BoltzTraP2 26.3.1"}, "notes": ["A carrier's mass is the harmonic mean over directions.", "The distance to the next band is the least at one k-point, among the states within 0.1 eV of the edge.", "The masses are averaged over magnetic domains.", "A density-of-states mass is that of one band with both spins which would hold as many carriers.", "Spin–orbit coupling on its heavy atoms can change the masses markedly.", "The moments are held in their order, which a real crystal may have lost at 300 K. Another order, even of nearly the same energy, can halve or double a heavy mass.", "Coordinates of k are in the reciprocal axes of the conventional cell.", "The remaining notes are on the crystal's structure and ground state.", "r²SCAN puts Eu's filled 4f levels too high, which narrows the gap of a compound of divalent Eu or closes it, and its volume can be 5% too small. It also binds trivalent Eu too weakly, by about 0.6 eV for each Eu atom beyond its usual error, in our test against measurement.", "Beside the open 4f shell of trivalent Ce, Eu or Yb, the gap in r²SCAN usually opens at the 4f levels, and was 4 to 8 times too narrow in our tests on five oxides.", "r²SCAN can choose the wrong magnetic order, or give one to a crystal that really has none."], "caution": "Some of these results are doubtful; see the notes after them.", "values": {"electron_mass_mₑ": 11, "electron_masses_by_direction_mₑ": {"in the ab plane": 12, "along c": 9.4}, "electron_density_of_states_mass_mₑ": 12, "effective_density_of_conduction_states_at_300_K_per_cm3": 9.9e+20, "conduction_bottom_at": "near k = (0.33, −0.16, 0.3)", "distance_to_the_next_conduction_band_of_its_spin_eV": 3.65, "distance_to_the_conduction_bottom_of_the_other_spin_eV": 3.57, "hole_mass_mₑ": 4.1, "hole_masses_by_direction_mₑ": {"in the ab plane": 4.1, "along c": 3.9}, "hole_density_of_states_mass_mₑ": 4.4, "effective_density_of_valence_states_at_300_K_per_cm3": 2.3e+20, "valence_top_at": "near k = (0.37, 0.26, 0.41)", "distance_to_the_next_valence_band_of_its_spin_eV": 0.0, "distance_to_the_valence_top_of_the_other_spin_eV": 0.34}, "structure": {"cell": {"a": 5.097, "c": 5.025}, "sites": [["Eu", "1a", 0, 0, 0], ["Ge", "1d", "1/3", "2/3", 0.5], ["Sb", "1f", "2/3", "1/3", 0.5], ["O", "6l", 0.0118, 0.3737, 0.7137]], "relaxed_in": "r²SCAN", "starting_structure": "a guess, made by putting other elements into another crystal's structure, and relaxing or resizing it with learned potentials"}, "ground_state": {"method": "r²SCAN", "program": "dft", "energy_above_hull_meV_per_atom": 0, "magnetic_order": "ferromagnetic", "kind_of_order_is_decided_in_this_method": false}, "notes_on_the_results": {"notes": ["HSE06 puts the valence top near k = (0.25, 0, 0), so the holes' masses may differ from these.", "The gap of these bands, 0.55 eV, is well under HSE06's, 3.32, so their edges may be other states than the real ones, or have other shapes.", "The remaining notes are on the crystal's structure and ground state.", "Its Eu has a moment of about 6 μB, which marks it as trivalent, or nearly so. The real trivalent ion has no moment in its ground state, since its orbital moment, which is left out here, cancels its spin. r²SCAN also puts its one empty majority-spin 4f level at or just above the Fermi level, which closes any real gap or makes it far too narrow.", "The magnetic order is undecided, since the lowest states are too close to rank with confidence.", "A distortion to a lower symmetry strains the crystal by up to 0.6% and shifts atoms by up to 0.01 Å, which is averaged out in the structure that is given."], "on_the_method": {"known_error": "We have no test on magnets or on bands as narrow as its electrons' and holes', whose masses depend strongly on the functional, and whose real carriers often hop as small polarons."}}, "run_times": {"this_property": ["r²SCAN single point with band energies, 6 runs (9 atoms, 360 k-points, spin-polarised): from 31 s (bands at 157 k-points) to 95 s (bands at 306 k-points) on 16 vCPUs (Intel Xeon), summing to 6.4 min.", "BoltzTraP2, band interpolation and Boltzmann transport (9 atoms, 7 bands, 552 irreducible k-points): 12 s on 4 vCPUs (Intel Xeon).", "Together these used 1.7 vCPU-hours."]}}